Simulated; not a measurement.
{"formula": "YScHf2P4", "space_group": "P2/m", "property": "Bader charges", "method": {"name": "r²SCAN, with Bader's analysis of the density", "program": "our DFT code", "known_error": "In our tests on over 100 crystals, our DFT code's and VASP's mean charges of an element differed by 0.01 e in the median, and by about 0.3 e at most, in perchlorates, where our DFT code's match a calculation with all the electrons."}, "notes": ["A Bader charge is not an oxidation state: in a salt it's usually smaller, and in an alloy it also counts how the atoms share the space.", "Our own script averages the atoms' charges, and gives any maximum of the density on a bond between two like atoms of a non-metal or metalloid to those atoms.", "Electrons between the atoms, as in an electride, count as an atom's unless the density has a maximum there.", "The values leave out spin–orbit coupling."], "structure": {"cell": {"a": 6.532, "b": 3.774, "c": 6.594, "beta": 109.29}, "sites": [["Y", "1a", 0, 0, 0], ["Sc", "1e", 0.5, 0.5, 0], ["Hf", "1f", 0, 0.5, 0.5], ["Hf", "1g", 0.5, 0, 0.5], ["P", "2m", 0.2532, 0, 0.7411], ["P", "2n", 0.2606, 0.5, 0.2636]], "relaxed_in": "r²SCAN", "starting_structure": "a calculated one from the Alexandria database"}, "values": {"mean_charges_e": {"Y": 1.76, "Sc": 1.67, "Hf": 1.87, "P": -1.79}, "mean_basin_volumes_Å3": {"Y": 14.1, "Sc": 10.9, "Hf": 13.4, "P": 25.4}}, "ground_state": {"method": "r²SCAN", "program": "our DFT code", "energy_above_hull_meV_per_atom": 25, "magnetic_order": "none"}, "run_times": {"this_property": ["Our DFT code, r²SCAN single point with Bader charges (8 atoms, 616 k-points): 17 s on 16 vCPUs (AMD EPYC)."]}}